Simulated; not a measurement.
{"material": "amorphous Si₅₆C₃₆H₈ at 2.192 g/cm³", "family": "covalent amorphous films", "design": {"base": "Si", "second": "H", "second_percent": 8, "third": "C", "third_percent": 36, "fourth": null, "fourth_percent": 0, "packing": 89}, "nominal_atomic_percent": {"C": 36.0, "H": 8.0, "Si": 56.0}, "method": "One cell of this glass, which learned potentials quenched from the melt and DFT then relaxed. One cell's values scatter about the glass's. Springs hindered gas molecules from forming while it was hot, and where there is Si they also hinder any O from bonding to C or H. The density is an input. So fast a quench leaves far more dangling bonds than a real film has, and the composition may really crystallise or unmix. VASP then calculated the cells in r²SCAN+rVV10 at one k-point, without spin. A cell counts as relaxed if no force is over 0.15 eV/Å. A learned potential proposes how the ions follow a strain or a field, and directions in which it slides are pinned. That can leave one cell's modulus a fifth too high. The moduli are Voigt's averages, an upper bound. Neighbours are counted within 0.4 Å of the sum of their covalent radii but not across four-membered rings, and their means are over the atoms other than hydrogen. The mean bond length averages each kind of bond's median, and leaves out bonds to hydrogen. The formation energy is from the elements' crystals and molecules, whose runs had their own cutoff and k-meshes, with no correction. The electrons' responses are plain r²SCAN's. The spectrum is of independent electrons on a finer mesh, with the empty bands raised by HSE06's shift. The index is at 633 nm, from ε∞ in a finite field, with that spectrum's dispersion. A defect's absorption can pull a cell's index below √ε∞.", "check_against_measurements": {"summary": "Against measurements on deposited films, at their measured densities, this method's mean error, and its root-mean-square error in a change, were: Young's modulus 15% high and 31% (9 cases, and 4 with no value); index 31% high and 76% (10 cases, and 7 with no value); dielectric constant κ 4% low and 23% (13 cases, and 1 with no value). Over amorphous materials of all sorts, they were 1% high and 2% for 50 bond lengths, and 1% high and 13% for 53 coordination numbers. The index did no better than predicting no change. No formation energy or thermal conductivity was compared.", "properties": {"Young's modulus": {"bar": "missed, with an error in a change of 31%, against a bar of 22% and 143% for predicting no change", "least_change_taken_as_resolved": "37%"}, "dielectric constant κ": {"bar": "missed, with an error in a change of 23%, against a bar of 15% and 40% for predicting no change", "least_change_taken_as_resolved": "27%"}, "mean bond length": {"bar": "missed, with an error in a change of 2.7% among films, against a bar of 2% and 22% for predicting no change", "least_change_taken_as_resolved": "4%"}, "mean coordination number": {"bar": "missed, with an error in a change of 13% (15% among films), against a bar of 10% and 69% for predicting no change", "least_change_taken_as_resolved": "17%"}}, "failed": {"refractive index": "an error in a change of 76%, against a bar of 3.5% and 18% for predicting no change"}}, "atoms_in_the_cell": {"C": 39, "H": 10, "Si": 61}, "density_g_per_cm3": 2.192, "youngs_modulus_gpa": 110.29, "mean_coordination": 3.86, "mean_bond_length_angstrom": 2.015, "formation_energy_ev_per_atom": 0.271, "pressure_gpa": -6.028, "static_dielectric_constant": 12.659, "refractive_index": 2.844, "bulk_modulus_gpa": 56.242, "shear_modulus_gpa": 47.005, "electronic_dielectric_constant": 8.687, "hse06_gap_between_levels_at_gamma_ev": 0.869, "failures": [], "structure_from_the_learned_potential": {"cubic_cell_side_angstrom": 11.841, "positions_angstrom": {"C": [[5.086, 7.864, 0.302], [7.771, 3.047, 10.931], [3.127, 2.613, 6.575], [8.781, 0.673, 0.904], [5.599, 1.612, 4.852], [0.876, 4.675, 11.16], [9.641, 9.902, 2.007], [3.109, 7.812, 3.0], [0.768, 11.796, 1.555], [2.443, 5.15, 4.973], [10.692, 2.219, 11.456], [5.177, 6.417, 4.353], [1.992, 7.376, 0.411], [2.625, 2.123, 3.631], [9.587, 5.218, 10.864], [0.033, 2.912, 5.35], [5.702, 6.746, 1.228], [3.172, 5.044, 1.988], [11.328, 0.424, 3.81], [10.233, 3.365, 2.707], [6.885, 5.641, 10.458], [10.545, 10.428, 11.172], [8.036, 5.273, 1.669], [8.723, 1.944, 4.718], [7.608, 7.978, 3.378], [7.721, 4.765, 4.295], [0.429, 9.119, 2.9], [6.433, 10.289, 1.642], [6.843, 2.47, 2.193], [2.926, 8.044, 5.909], [3.859, 5.244, 10.76], [5.075, 9.684, 4.659], [0.443, 5.997, 2.854], [0.973, 2.966, 1.673], [11.147, 7.517, 0.217], [3.195, 10.132, 1.4], [3.147, 11.085, 6.451], [7.647, 11.413, 3.755], [8.12, 8.054, 0.084]], "H": [[4.315, 2.399, 11.202], [4.838, 0.337, 0.419], [3.676, 2.496, 1.181], [7.368, 6.981, 5.99], [9.078, 0.587, 9.993], [1.557, 2.018, 10.919], [8.8, 7.474, 9.22], [0.794, 10.764, 9.256], [6.336, 9.961, 10.737], [2.759, 0.326, 11.499]], "Si": [[0.789, 7.941, 10.876], [2.765, 3.217, 2.09], [9.841, 8.985, 0.301], [0.615, 2.843, 11.702], [8.044, 4.727, 11.767], [6.556, 9.801, 3.496], [6.615, 3.858, 9.66], [3.525, 10.826, 4.563], [6.475, 9.132, 0.121], [8.403, 3.568, 5.611], [4.931, 5.653, 2.51], [6.825, 2.934, 7.385], [5.352, 6.227, 11.28], [2.325, 6.441, 6.436], [0.987, 1.292, 2.735], [8.396, 6.752, 10.445], [7.127, 1.476, 3.719], [6.43, 0.654, 6.409], [0.479, 7.573, 1.691], [9.879, 0.301, 11.222], [2.067, 9.545, 6.399], [10.728, 4.313, 6.019], [4.75, 11.299, 1.616], [11.57, 9.526, 6.611], [9.629, 3.352, 10.329], [11.091, 5.59, 11.831], [1.236, 6.736, 8.597], [0.424, 10.206, 10.6], [0.018, 1.603, 6.778], [4.932, 3.011, 5.997], [11.659, 4.406, 2.001], [4.372, 3.472, 10.178], [2.261, 9.515, 3.02], [2.248, 6.05, 3.283], [10.955, 3.366, 8.242], [8.193, 11.12, 1.981], [3.467, 8.299, 1.118], [11.372, 10.807, 2.464], [9.305, 8.717, 3.389], [0.942, 4.505, 9.26], [7.036, 6.548, 4.611], [9.178, 4.9, 3.105], [4.173, 8.016, 4.532], [6.76, 4.227, 2.686], [2.866, 3.243, 8.385], [1.941, 11.139, 0.361], [9.824, 2.233, 1.261], [4.168, 0.98, 3.688], [11.317, 8.503, 4.5], [7.491, 7.06, 1.625], [2.457, 5.543, 0.155], [4.293, 5.184, 5.415], [3.24, 5.597, 8.938], [5.055, 10.447, 6.583], [10.981, 6.15, 4.216], [1.97, 3.238, 5.103], [8.559, 0.156, 5.352], [2.384, 0.908, 6.979], [10.528, 2.12, 4.105], [7.563, 2.051, 0.629], [10.95, 11.591, 5.609]]}}, "structure_relaxed_by_dft": {"cubic_cell_side_angstrom": 11.841, "positions_angstrom": {"C": [[5.071, 7.925, 0.298], [7.86, 3.047, 10.99], [3.12, 2.616, 6.548], [8.86, 0.661, 0.868], [5.614, 1.623, 4.837], [0.906, 4.693, 11.168], [9.612, 9.903, 2.005], [3.103, 7.839, 2.997], [0.499, 0.103, 1.48], [2.47, 5.167, 5.0], [10.774, 2.188, 11.38], [5.184, 6.411, 4.365], [1.993, 7.391, 0.415], [2.633, 2.116, 3.624], [9.616, 5.249, 10.838], [0.027, 2.911, 5.355], [5.683, 6.758, 1.204], [3.171, 5.051, 1.991], [11.331, 0.404, 3.873], [10.277, 3.278, 2.645], [6.906, 5.646, 10.454], [10.505, 10.388, 11.09], [8.022, 5.267, 1.65], [8.73, 1.935, 4.736], [7.596, 7.961, 3.36], [7.726, 4.729, 4.249], [0.402, 9.147, 2.916], [6.415, 10.331, 1.628], [6.905, 2.456, 2.169], [2.897, 8.034, 5.909], [3.862, 5.286, 10.721], [5.067, 9.675, 4.684], [0.456, 6.006, 2.858], [0.998, 2.973, 1.671], [11.149, 7.537, 0.231], [3.088, 10.216, 1.453], [3.116, 11.067, 6.539], [7.655, 11.414, 3.756], [8.121, 8.059, 0.078]], "H": [[4.275, 2.469, 11.228], [4.772, 0.356, 0.424], [3.71, 2.503, 1.178], [7.413, 6.921, 5.974], [9.037, 0.606, 9.903], [1.698, 2.083, 10.929], [8.782, 7.534, 9.193], [0.809, 10.736, 9.222], [6.369, 10.004, 10.723], [2.656, 0.42, 11.554]], "Si": [[0.782, 7.953, 10.894], [2.787, 3.22, 2.088], [9.827, 8.996, 0.281], [0.68, 2.858, 11.672], [8.061, 4.772, 11.741], [6.513, 9.851, 3.495], [6.668, 3.847, 9.696], [3.538, 10.839, 4.665], [6.476, 9.169, 0.109], [8.376, 3.562, 5.615], [4.921, 5.653, 2.474], [6.828, 2.899, 7.409], [5.355, 6.278, 11.259], [2.194, 6.487, 6.41], [0.976, 1.34, 2.773], [8.412, 6.779, 10.416], [7.156, 1.483, 3.72], [6.374, 0.597, 6.412], [0.489, 7.588, 1.692], [9.852, 0.252, 11.105], [2.032, 9.555, 6.385], [10.718, 4.319, 6.03], [4.709, 11.348, 1.647], [11.55, 9.507, 6.585], [9.687, 3.359, 10.341], [11.109, 5.596, 11.836], [1.217, 6.701, 8.629], [0.406, 10.205, 10.568], [0.03, 1.602, 6.809], [4.928, 2.977, 6.001], [11.678, 4.401, 1.998], [4.403, 3.508, 10.171], [2.238, 9.53, 3.091], [2.255, 6.076, 3.288], [10.96, 3.36, 8.253], [8.178, 11.13, 1.967], [3.435, 8.359, 1.128], [11.295, 10.803, 2.503], [9.24, 8.783, 3.413], [1.0, 4.477, 9.266], [7.058, 6.526, 4.581], [9.189, 4.804, 3.04], [4.173, 8.017, 4.537], [6.74, 4.216, 2.652], [2.85, 2.997, 8.427], [1.816, 11.219, 0.361], [10.317, 1.828, 1.298], [4.174, 0.961, 3.719], [11.276, 8.492, 4.489], [7.478, 7.069, 1.605], [2.476, 5.568, 0.157], [4.321, 5.126, 5.333], [3.259, 5.598, 8.864], [5.07, 10.349, 6.761], [10.956, 6.129, 4.19], [1.969, 3.221, 5.114], [8.532, 0.147, 5.381], [2.379, 0.922, 7.087], [10.523, 2.118, 4.133], [7.621, 1.996, 0.641], [10.916, 11.601, 5.673]]}}, "run_times": ["melt and quenches on learned NEPs in LAMMPS, and an anneal on PET-MAD-S 1.6, 6 runs (105 to 110 atoms): 2,515 to 2,701 s each on 4 vCPUs (Intel Xeon).", "r²SCAN+rVV10 relaxation in VASP, 6 runs (105 to 110 atoms): 324 to 1,068 s each on 16 vCPUs (AMD EPYC, Intel Xeon).", "r²SCAN response to a field in VASP, 3 runs (105 to 110 atoms): 1,860 to 2,554 s each on 16 vCPUs (AMD EPYC).", "r²SCAN response to a field in VASP (again, by damped steps, as the Born charges had missed their sum rule) (105 atoms): 8,225 s on 16 vCPUs (AMD EPYC).", "r²SCAN+rVV10 force constants in VASP, 3 runs (105 to 110 atoms): 699 to 1,003 s each on 16 vCPUs (AMD EPYC).", "r²SCAN+rVV10 elastic constants in VASP, 6 runs (105 to 110 atoms): 854 to 1,481 s each on 16 vCPUs (AMD EPYC, Intel Xeon).", "HSE06 levels in VASP, 4 runs (105 to 110 atoms): 124 to 706 s each on 16 vCPUs (AMD EPYC, Intel Xeon).", "r²SCAN optical spectrum in VASP, 4 runs (105 to 110 atoms): 390 to 1,032 s each on 16 vCPUs (AMD EPYC, Intel Xeon).", "r²SCAN response to a field in VASP, with no result: 49 s on 16 vCPUs (Intel Xeon)."]}